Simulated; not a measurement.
{"formula": "BaAl2Si2O8", "space_group": "P2_1/c", "property": "relaxed structure and formation energy", "method": {"name": "r²SCAN", "program": "dft", "known_error": "On oxides and halides in our tests, it missed measured formation enthalpies by 0.07 eV per atom and volumes by 1% on average. Its competing phases and elements may have used any of our builds. Put on one zero, their energies agreed within 0.13 meV per atom in nine of ten, but about one magnetic run in fifty ended in another state."}, "notes": ["A learned potential took the relaxation's first steps, and DFT finished it. No distortion of lower symmetry was looked for, except any that an order of spins or orbitals brings, so the crystal may be unstable against one.", "The hull is built from a list of measured and predicted phases of these elements, in the same method. Most of those were relaxed by a learned potential and then loosely by DFT, which in a few left the potential's cell as it was.", "A label such as Al1 counts that element's sites, in the structure's order.", "The formation energy is relative to bcc Ba, fcc Al, diamond Si and O₂ molecules.", "The gap in r²SCAN is typically 20 to 30% too narrow, by our tests."], "structure": {"cell": {"a": 8.588, "b": 9.606, "c": 9.078, "beta": 90.17}, "sites": [["Ba", "4e", 0.249, 0.0887, 0.1028], ["Al", "4e", 0.0724, 0.6932, 0.0638], ["Al", "4e", 0.4306, 0.0785, 0.7246], ["Si", "4e", 0.0628, 0.0834, 0.7321], ["Si", "4e", 0.4409, 0.6988, 0.0684], ["O", "4e", 0.0039, 0.5727, 0.1945], ["O", "4e", 0.0456, 0.6364, 0.6315], ["O", "4e", 0.0502, 0.1849, 0.5905], ["O", "4e", 0.2408, 0.0885, 0.794], ["O", "4e", 0.265, 0.6646, 0.0199], ["O", "4e", 0.4404, 0.1846, 0.57], ["O", "4e", 0.4558, 0.6407, 0.6278], ["O", "4e", 0.4993, 0.5903, 0.1962]], "relaxed_in": "r²SCAN", "before_relaxation": {"source": "a measured one from the Crystallography Open Database", "space_group": "P2_1/c", "cell": {"a": 8.577, "b": 9.588, "c": 9.072, "beta": 90.21}, "sites": [["Ba", "4e", 0.2495, 0.0883, 0.1022], ["Al", "4e", 0.0713, 0.6945, 0.0639], ["Al", "4e", 0.4313, 0.0791, 0.7254], ["Si", "4e", 0.0634, 0.0831, 0.731], ["Si", "4e", 0.4395, 0.6988, 0.0674], ["O", "4e", 0.0044, 0.5737, 0.1935], ["O", "4e", 0.045, 0.6368, 0.6313], ["O", "4e", 0.0506, 0.1852, 0.5883], ["O", "4e", 0.2422, 0.0893, 0.7936], ["O", "4e", 0.2632, 0.6666, 0.0192], ["O", "4e", 0.4425, 0.185, 0.5727], ["O", "4e", 0.4569, 0.6396, 0.6285], ["O", "4e", 0.4985, 0.5886, 0.1953]]}}, "values": {"formation_energy_eV_per_atom": -3.277, "energy_above_hull_meV_per_atom": 0, "cohesive_energy_eV_per_atom": 6.45, "band_gap_eV": 5.57, "gap_is_direct": false, "least_direct_gap_eV": 5.58, "density_g_per_cm3": 3.33, "volume_Å3_per_atom": 14.4, "magnetic_order": "none", "dimensions_of_bonding": 3, "is_polar": false, "nearest_neighbours_Å": {"Si–O": 1.61, "Al–O": 1.72, "Ba–O": 2.74}, "neighbours": {"Ba": "9 O (7 at 2.74 to 2.86 and 2 at 3.33 Å) [1 more O at 3.55 Å]", "Al1 and Al2": "4 O at 1.72 to 1.76 Å [AlO₄ tetrahedron, angles 103 to 115°]", "Si1 and Si2": "4 O at 1.61 to 1.64 Å [SiO₄ tetrahedron, angles 105 to 113°]", "O1, O3, O4, O6 and O8": "1 Si at 1.62 to 1.64 Å, 1 Al at 1.74 to 1.76 Å (Si–O–Al 126 to 138°) and 1 Ba at 2.74 to 2.86 Å", "O2 and O7": "1 Si at 1.63 to 1.64 Å, 1 Al at 1.76 Å (Si–O–Al 128 to 129°) and 2 Ba (1 at 2.79 to 2.84 and 1 at 3.33 Å)", "O5": "1 Si at 1.61 Å and 1 Al at 1.72 Å (Si–O–Al 144°)"}, "shortest_distances_of_other_pairs_Å": {"Al–Si": 3.02, "Ba–Si": 3.49, "Ba–Al": 3.55}, "lowest_mixture_of_other_formulas": [{"formula": "BaSi2O5", "space_group": "Pnma", "share_of_atoms": 0.615, "formation_energy_eV_per_atom": -3.175, "structure_is_from": "the Materials Project"}, {"formula": "Al2O3", "space_group": "R-3c", "share_of_atoms": 0.385, "formation_energy_eV_per_atom": -3.308, "structure_is_from": "the Materials Project"}], "energy_above_that_mixture_meV_per_atom": -51}, "measured": ["Measured at an unlisted temperature: a = 8.577 Å, b = 9.588 Å, c = 9.072 Å and β = 90.21° (Chiari et al., American Mineralogist 70, 969, 1985; COD 9010021). The relaxed volume is 0.4% larger. In the measured cell, the relaxed fractional coordinates put every atom within 0.04 Å of its measured place.", "Measured: density 3.34 g/cm³ (paracelsian, X-ray density).", "Measured: density 3.342 g/cm³ (paracelsian, X-ray density from cell).", "Measured on BaAl2Si2O8 (phase not stated): formation enthalpy -4222.1 kJ/mol (298 K).", "Measured on BaAl2Si2O8 (phase not stated): formation enthalpy -4222.1 kJ/mol, or -3.3661 eV/atom (298 K).", "Measured: volume 14.31 Å³/atom (diffraction).", "Measured: volume 14.35 Å³/atom (diffraction)."], "notes_on_the_results": {"notes": ["Through its 9 O, Ba shares edges with 2 Ba, 3 Al and 3 Si, and corners with 3 Al and 3 Si. Through its 4 O, Al1 shares an edge with 1 Ba, and corners with 2 Ba and 4 Si. Through its 4 O, Al2 shares edges with 2 Ba, and corners with 1 Ba and 4 Si. Through its 4 O, Si1 shares edges with 2 Ba, and corners with 1 Ba and 4 Al. Through its 4 O, Si2 shares an edge with 1 Ba, and corners with 2 Ba and 4 Al.", "Another structure of this formula, one from the Materials Project in space group C2/c, is level with the crystal, and has nearly the same volume.", "The relaxed crystal is itself among the listed phases, one from the Materials Project, and the Materials Project or the COD lists a sample in its space group.", "No moments survive from a start with parallel spins.", "The band gap is indirect, from the zone-boundary point k = (0.5, 0.5, 0) to Γ. The least direct gap lies at Γ. Here k is in the reciprocal axes of the conventional cell."]}, "run_times": {"relaxation_and_ground_state": ["The learned potential PET-MAD, first guess at the structure, which DFT may not use (52 atoms): 23 s on 4 vCPUs (AMD EPYC).", "r²SCAN single point, 2 runs (52 atoms): 21 s (16 k-points, spin-polarised) and 25 s (54 k-points) on 16 vCPUs (AMD EPYC).", "r²SCAN relaxation (52 atoms, 16 k-points, 5 steps): 21 s on 16 vCPUs (AMD EPYC).", "r²SCAN single point with band energies, 2 runs (52 atoms, 16 k-points): 28 s (bands at 34 k-points) and 40 s (bands at 69 k-points) on 16 vCPUs (AMD EPYC).", "Together these used 38 vCPU-minutes."]}}